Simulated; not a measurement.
{"formula": "Ag2CdO4", "space_group": "I4_1/a", "property": "point defect", "of": {"defect": "Cd on Ag's site"}, "method": {"name": "r²SCAN supercell at one k-point, searched from several starting structures in PBEsol, relaxed in VASP, given its energies by single points in our DFT code, corrected for its size, and set against HSE06's band edges", "program": "VASP 6.6.1 for the supercells' structures, with our DFT code for their energies, our DFT code for the band edges and the permittivity, and pydefect 0.10.1 for the correction", "known_error": "This sort of defect wasn't checked systematically, but donors' levels deeper than 0.1 eV were 0.4 eV from measured ones on average, and anion vacancies' 0.6 eV; formation energies were 0.5 eV off for Schottky and Frenkel pairs, nearly all in halides, and a like calculation of neutral oxygen vacancies was 0.8 eV off. All those tests but the oxygen vacancies' had VASP's energies for the supercells, and not our DFT code's. The cells weren't relaxed again in our DFT code, which would usually change the energies only slightly."}, "notes": ["Charges from +1 to −1 were calculated, in a supercell of 70 atoms whose images lie 10.0 Å apart. There, at one mean-value k-point, away from Γ, VASP relaxed eight defect structures with PBEsol, and then, with r²SCAN, the best at each charge that the defect held. A relaxation stops, often at its first step in the second functional, once it is predicted to gain under 4 meV more in the first or 8 meV in the second, and that gain is counted. One that runs out of steps may have up to 50 meV left. The size correction (after Kumagai and Oba) uses a static permittivity of 11.9 to 16.8 by axis.", "This Cd has no valence electron left to give once the defect's charge is −1, so at +1 the further holes are on the host's atoms. Only the nearest neighbours are listed, so longer bonds may be left out.", "The remaining notes are on the crystal's structure and ground state.", "The gap of an oxide of Zn, Cd, In or tetravalent Sn in r²SCAN is often half the real one."], "caution": "Some of these results are doubtful; see the notes after them.", "values": {"host_band_gap_eV": 2.15, "stable_charges": null, "transition_levels": [{"charges": "+1/0", "above_valence_band_eV": null, "below_conduction_band_eV": null}, {"charges": "0/-1", "above_valence_band_eV": null, "below_conduction_band_eV": null}], "formation_energy_with_fermi_level_at_valence_band_top_eV": {"+1": null, "0": null, "-1": 3.11}, "formation_energy_with_fermi_level_in_mid_gap_eV": null, "growth_for_these_energies": {"chemical_potentials_from_elements_at_0_K_eV": {"Cd": -2.38, "Ag": -0.17}, "in_equilibrium_with": ["solid AgO from the Materials Project", "solid CdO from the Materials Project"]}}, "structure": {"origin_choice": 2, "cell": {"a": 5.874, "c": 10.033}, "sites": [["Ag", "8c", 0, 0, 0], ["Cd", "4b", 0, 0.25, 0.625], ["O", "16f", 0.1541, 0.0503, 0.8245]], "relaxed_in": "r²SCAN", "starting_structure": "a guess, made by putting other elements into another crystal's structure, and relaxing or resizing it with learned potentials"}, "ground_state": {"method": "r²SCAN", "program": "our DFT code", "energy_above_hull_meV_per_atom": 0, "magnetic_order": "none"}, "notes_on_the_results": {"notes": ["Aligned by the mean electrostatic potential, HSE06's valence-band top lies 0.87 eV below r²SCAN's, and its conduction-band bottom 0.21 eV above r²SCAN's, whose gap is 1.08 eV with the supercell's settings. Unless it is said below, a deep level stays put while those edges move, so its depth changes by that edge's shift.", "The formation energies and levels are from single points in our DFT code with r²SCAN, at the same k-point, on the structures that VASP relaxed: the perfect cell's and the defect's at charges of +1, 0 and −1. The elements' energies are our DFT code's too, as the chemical potentials are. The structures, the spins, the orbitals that decide which states count and the trapped hole's binding are VASP's. So are r²SCAN's own gap and band edges above.", "The level (0/−1) isn't settled: at a charge of 0, its electron might trap itself in so polar a crystal, and no distortion that would trap it was calculated. The charge of −1 may not be stable at all, since the state at a charge of 0 may lie lower.", "At a charge of −1, it has 4 O at 2.18 Å, where Ag had 4 O at 2.00 Å. At a charge of +1, it has 4 O at 2.08 Å, where Ag had 4 O at 2.00 Å.", "By these energies the crystal can't form from O₂ at 1000 K and 1 bar (−1.10 eV for O), so the growth that needs the least of that gas is taken, whether or not it is the best.", "This method gives each carrier all of its band edge's move from r²SCAN to HSE06, or none of it, though a carrier may really take a part. Carriers that several atoms near the defect share are given none, which may leave the calculated state too low at a charge of +1. So the energy at a charge of +1 turns on that, and isn't settled. That leaves the list of stable charges, the formation energy in mid-gap and the level (+1/−1) unsettled.", "These further numbers aren't settled. A state at a charge of 0 isn't counted, since a carrier might trap itself more deeply. The formation energy in mid-gap is then 1.45 eV, under the conditions of growth that favour the defect most. At a charge of 0 the search for a trapped hole found one that is bound by 1.02 eV, but only 16% of it lies on its leading atom. The distortion that traps the hole costs 0.15 eV, so that its light would peak at 0.98 eV.", "There is only a bound on the energy at a charge of 0, so the levels on either side aren't settled, and nor is the energy in mid-gap.", "With two or more holes, this defect may have a lower structure than the search found, since two O atoms can then bond, and not every pair was tried. So the values that this is likeliest to change aren't given, and the others are for the structures that were found."]}, "run_times": {"this_property": ["Our DFT code, r²SCAN single point, 5 runs: from 5 s (14 atoms, 4×4×4 k-mesh) to 84 s (70 atoms, 1 k-point, spin-polarised) on 4 vCPUs, summing to 3.6 min.", "Our DFT code, HSE06 single point with band energies (14 atoms, 5×5×5 k-mesh, bands at 2 k-points): 81 s on 16 vCPUs (AMD EPYC).", "Our DFT code, r²SCAN single point with band energies (14 atoms, 5×5×5 k-mesh, bands at 4 k-points): 9 s on 4 vCPUs (AMD EPYC).", "Our DFT code, r²SCAN DFPT Γ-point phonons, permittivity and Born charges with their ground state (14 atoms, 128 k-points, further k-points of its own for the field's response): 59 s on 16 vCPUs (AMD EPYC).", "pydefect, finite-size charge corrections, 14 runs: 2 to 4 s each on 4 vCPUs, summing to 44 s.", "Its runs, timed or not, include those on the perfect crystal, and any on an element, but not those behind its hull of competing phases."]}}